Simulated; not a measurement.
{"formula": "BiNbO4", "space_group": "I4_1/a", "property": "band gap", "method": {"name": "HSE06, without phonons or spin–orbit coupling, but for the values that name the coupling", "program": "dft"}, "notes": ["HSE06's band edges were sought on its k-mesh, at points where the ground state's bands lie at or near their edges, and where its own levels pointed to a narrower gap. So a place that symmetry doesn't fix is usually taken from those bands, and is only rough.", "The change that spin–orbit coupling makes to the gap is from HSE06 made self-consistent with it.", "Coordinates of k are in the reciprocal axes of the conventional cell."], "caution": "The crystal's structure or ground state is in some doubt; see the notes after the results.", "structure": {"origin_choice": 2, "cell": {"a": 5.322, "c": 11.342}, "sites": [["Bi", "4a", 0, 0.25, 0.125], ["Nb", "4b", 0, 0.25, 0.625], ["O", "16f", 0.1703, 0.0058, 0.7129]], "relaxed_in": "r²SCAN", "starting_structure": "a calculated one from the Open Quantum Materials Database"}, "values": {"band_gap_eV": 4.03, "gap_type": "indirect", "valence_top_at": "near k = (0.43, 0.4, 0.05)", "conduction_bottom_at": "near k = (0.52, 0.1, 0)", "least_direct_gap_eV": 4.25, "least_direct_gap_at": "near k = (0.49, 0.22, 0)", "band_gap_with_spin_orbit_eV": 3.69, "least_direct_gap_with_spin_orbit_eV": 3.9}, "measured": ["Measured on BiNbO4 (P-1): band gap 3.36 eV (powder, diffuse reflectance).", "Measured on BiNbO4 (phase not stated): band gap 3.5 eV.", "Measured on NbBiO4 (Pnna): optical gap 3.08 eV (at an unstated temperature, by diffuse reflectance, on a polycrystal).", "Measured on NbBiO4 (P-1): optical gap 3.36 eV (at an unstated temperature, by diffuse reflectance, on a polycrystal)."], "ground_state": {"method": "r²SCAN", "program": "dft", "energy_above_hull_meV_per_atom": 25, "band_gap_eV": 3.24, "band_gap_with_spin_orbit_eV": 2.96, "magnetic_order": "none"}, "notes_on_the_results": {"notes": ["The remaining notes are on the crystal's structure and ground state.", "The crystal lies 25 meV per atom above another structure of this formula, a measured one (COD 1532718) in space group Pnna."], "on_the_method": {"known_error": "In our tests on 35 oxides of early transition metals to which it gave over 4 eV, HSE06's gap was always wider than the measured one, mostly an edge of absorption, by 1.0 eV on average."}}, "run_times": {"this_property": ["HSE06 single point with band energies, 2 runs (12 atoms, 32 k-points): 15 s (bands at 6 k-points) and 19 s (bands at 5 k-points) on 16 vCPUs (AMD EPYC).", "HSE06+SOC single point with band energies (12 atoms, 32 k-points, bands at 5 k-points): 1.7 min on 16 vCPUs (AMD EPYC).", "Together these used 37 vCPU-minutes."]}}